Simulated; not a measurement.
{"material": "rutile TiO₂ with 1 Sr for Ti and 2 interstitial H in 16 formula units, in the lowest arrangement found, stress-free", "wanted": "its permittivity, soft modes and gap, as a capacitor's dielectric", "series": ["rutile TiO₂ with 1 Sr for Ti in 16 formula units, made neutral, in the lowest arrangement found, stress-free: what makes it neutral changes", "rutile TiO₂ with 1 M for Ti and 2 interstitial H in 16 formula units, in the lowest arrangement found, stress-free: M changes", "rutile TiO₂ with n times 1 Sr for Ti and 2 interstitial H, in the lowest arrangement found, stress-free: the share changes"], "method": "Plane-wave PAW DFT in VASP 6.6.1 (a patched build, r10), at 0 K and without spin, in a neutral periodic cell, Ti₁₅SrH₂O₃₂. It has a cutoff of 600 eV, mostly the GW potentials, a correction for Pulay stress, and 8 k-points, moved a quarter of a step off Γ. The learned potential PET-MAD relaxed all 294 distinct arrangements of the added and missing atoms. It then searched for distortions from 222 shaken starts, and PBEsol relaxed its lowest 6 minima and went on from the lowest. The arrangements had two searches, of which the second and longer favoured symmetric ones, and replaced the first only if PBEsol put it 3 meV per formula unit lower. Each functional relaxed the atoms and the lattice itself, and went on downhill wherever a vibration at Γ was unstable, alone or with a strain, whose stiffness was taken from the learned potential. So only distortions with this cell's period were tried. Force constants are by central differences: along all 147 directions in PBEsol, and along the soft and polar ones (24 in r²SCAN+rVV10 and 27 in the LDA) in the others, with PBEsol's between the rest. Optical permittivities and Born charges are by perturbation theory, which VASP doesn't have for meta-GGAs. So each permittivity that is labelled r²SCAN+rVV10 has that functional's structure and forces, but PBEsol's optical part and Born charges on that structure. For fields of 1 MV/cm, the atoms are relaxed at fixed strain under the field's forces on their zero-field Born charges, with the symmetry that the field leaves. Gaps are on a finer mesh through Γ. A hybrid's is for the r²SCAN+rVV10 structure, as PBEsol's gap there plus the hybrid's change from it on a coarse mesh. The dielectric-dependent hybrid is PBE0 with its share of exact exchange set to 1 over PBEsol's mean optical permittivity there.", "definitions": "Permittivities are relative and at fixed strain, for one domain with classical ions at 0 K, and have no part from moving walls, hopping defects or carriers. a, b and c are the conventional axes of the ideal rutile structure, as this cell deforms them. Where it shears them, values along a, b and c are along the three perpendicular directions that lie nearest to them. A mean is a third of the trace. A numerical range is for every force constant being 0.1 eV/Å² stiffer or softer, and a permittivity is given as over a value where a direction that carries a dipole is too flat to resolve. The permittivity between two fields is the change in electric displacement over the change in field, each applied to the relaxed cell. An axis's soft mode is the lowest transverse vibration that gives at least a tenth of the ions' permittivity along it, or else the one that gives most. Where several give about a tenth, a slight change in the forces can change which that is. A negative frequency is an imaginary one. A polar distortion is one that allows a polarisation which the ions on their ideal sites wouldn't, and may be only a dopant's off-centring. Shifts are from the nearest ideal sites, less the anions' mean shift. Their polarisation has no part from the electrons, and includes that of the atoms that move around a dopant or vacancy, which isn't ferroelectricity. Space groups hold within 0.012 Å, and coordinations are Hoppe's effective ones. A cell's framework is the bonds of the cations on Ti's sites, up to 1.3 times each one's mean length. The cell counts as its phase while it keeps most of the ideal framework's bonds, gains few others, and keeps roughly its shape, so it may be tilted, distorted, or rebuilt around a dopant.", "known_errors": ["Against measurements, where the first method is judged by marks that were set beforehand. In these checks alone, a cell with any polar distortion counts as having a 1/ε of 0, since none of the measured crystals is ferroelectric.", "1/ε of rutile, anatase, SnO₂ and GeO₂ at room temperature, in r²SCAN+rVV10, PBEsol and the LDA: 7 values are off by a mean 27%, 31% and 21%, or with signs −23%, −31% and −19% (mark 20%). That misses.", "1/ε of rutile, titanates and BaZrO₃ under 50 K, in r²SCAN+rVV10, PBEsol and the LDA: 6 values are off by a mean 32%, 49% and 31%, or with signs −27%, −49% and −2.7% (mark 20%). That misses.", "1/ε between undoped oxides or their axes, in r²SCAN+rVV10, PBEsol and the LDA: 20 changes are off by 23%, 24% and 26% of their mean size (mark 50%); the sign is right in 20, 20 and 20 of 20 (mark 80%). That passes. Scored again afterwards, with each polar cell's own permittivity: 20 changes are off by 24%, 26% and 26% of their mean size; the sign is right in 20, 19 and 20 of 20.", "1/ε with doping or alloying, in rutile, perovskites and MgO, where Al in rutile has only a sign, in r²SCAN+rVV10, PBEsol and the LDA: 7 changes are off by 132%, 122% and 136% of their mean size (mark 50%); the sign is right in 8, 5 and 7 of 10 (mark 80%). That misses. Scored again afterwards, with each polar cell's own permittivity: 7 changes are off by 62%, 72% and 63% of their mean size; the sign is right in 8, 6 and 7 of 10.", "SrTiO₃'s permittivity between ±1 MV/cm at room temperature, from a fit that is probably extrapolated, and which of two directions in rutile a field lowers more, in r²SCAN+rVV10, PBEsol and the LDA: 1 value is off by 39%, 54% and 17%, or with signs 39%, 54% and 17% (mark 30%); the sign is right in 1, 1 and 1 of 1 (mark 100%). That misses.", "Undoped oxides' soft modes at room temperature, in r²SCAN+rVV10, PBEsol and the LDA: 11 values are off by a mean 17%, 27% and 15%, or with signs −14%, −27% and −9% (mark 15%). That misses.", "Undoped oxides' lattice constants at room temperature, in r²SCAN+rVV10, PBEsol and the LDA: 12 values are off by a mean 0.2%, 0.3% and 1.2%, or with signs −0.2%, −0.3% and −1.2% (mark 0.5%). That passes.", "Undoped oxides' optical permittivity, which for the first method is PBEsol's on its structure, in r²SCAN+rVV10, PBEsol and the LDA: 7 values are off by a mean 15%, 16% and 15%, or with signs 15%, 16% and 15% (mark 10%). That misses.", "Undoped oxides' gaps, mostly optical ones, in HSE06, the dielectric-dependent hybrid, r²SCAN+rVV10, PBEsol and the LDA: 18 values are off by a mean 8%, 6%, 29%, 42% and 40%, or with signs −2.6%, 3.0%, −29%, −42% and −40% (mark 10%); 11 changes are off by 38%, 20%, 38%, 48% and 43% of their mean size (mark 50%); the sign is right in 10, 11, 10, 9 and 10 of 11 (mark 80%). That passes.", "Undoped rutile TiO₂ is much too soft here. Its permittivity in r²SCAN+rVV10 is about 270 along a and 440 along c, against a measured 90 and 167 at room temperature, and 115 and 251 at 4 K (Samara and Peercy). So it probably turns polar too readily with strain or dopants. In PBEsol even the stress-free crystal distorts, by its vibration at (½, ½, ¼), which the real one doesn't.", "A ferroelectric cell's permittivity is that of one frozen domain. So a dopant or strain that makes it more polar can lower it here, and yet raise it at room temperature, by bringing the Curie point nearer. No such permittivity has a check against measurements.", "A finer k-mesh moved a soft mode's force constant by up to 0.1 eV/Å² in rutile, anatase and SrTiO₃, which is about 3% of a permittivity of 100, and 30% of one of 1,000. Equivalent axes can differ by as much. Four cases were repeated whole on finer meshes, which moved their gaps by under 1%.", "In the first 63 repeats in Quantum ESPRESSO, with other potentials, PBEsol's 1/ε differed by a median 3%. Soft crystals differed more: KTaO₃'s permittivity was about 330 here and 2,500 there, and BaO's 109 and 75.", "A doped cell is one arrangement, and not an average over them. So the arrangement, and the cell's shape, can decide the sign of a change, and of a trend with the share.", "The learned potential slightly favours polar forms. Of the first 135 cells that were searched again from another seed, two ended lower, by 1 and 4 meV per formula unit. "], "static_permittivity_along_a_b_c": {"r²SCAN+rVV10": [96.1, 110, 150], "PBEsol": [108, 117, 183], "LDA": [93.2, 97.7, 138]}, "mean_static_permittivity": {"r²SCAN+rVV10": 119, "PBEsol": 136, "LDA": 110}, "principal_static_permittivities": {"r²SCAN+rVV10": [93.7, 110, 152], "PBEsol": [98.2, 120, 190], "LDA": [92.2, 98.4, 138]}, "optical_permittivity_along_a_b_c": {"PBEsol on the r²SCAN+rVV10 structure": [6.63, 6.63, 7.63], "PBEsol": [6.58, 6.59, 7.59], "LDA": [6.8, 6.76, 7.74]}, "along c (the most polarisable axis in PBEsol)": {"static_permittivity's_numerical_range": {"r²SCAN+rVV10": [143, 159], "PBEsol": [170, 198], "LDA": [132, 144]}, "permittivity_between_fields_of_±1_MV_per_cm": {"r²SCAN+rVV10": 144, "PBEsol": 171, "LDA": 134}, "polarisation_gained_in_each_field_uC_per_cm2": {"r²SCAN+rVV10": [12.02, 13.22], "PBEsol": [13.95, 16.15], "LDA": [11.44, 12.19]}, "energy_stored_in_each_field_J_per_cm3": {"r²SCAN+rVV10": [5.77, 6.56], "PBEsol": [6.65, 7.97], "LDA": [5.6, 6.09]}}, "soft_mode_along_a_b_c_per_cm": {"r²SCAN+rVV10": [176, 73, 79], "PBEsol": [99, 67, 74], "LDA": [109, 157, 90]}, "its_share_of_the_ions'_permittivity": {"r²SCAN+rVV10": [0.11, 0.16, 0.18], "PBEsol": [0.11, 0.1, 0.16], "LDA": [0.12, 0.2, 0.12]}, "the_cell's_lowest_and_highest_optical_vibration_per_cm": {"PBEsol": [59, 3235]}, "gap_eV": {"r²SCAN+rVV10": 2.42, "PBEsol": 2.08, "LDA": 2.04, "HSE06": 3.58, "dielectric-dependent hybrid": 3.34}, "dielectric-dependent_hybrid's_share_of_exact_exchange": 0.144, "space_group": {"r²SCAN+rVV10": "P1, whose arrangement is itself polar", "PBEsol": "P1, whose arrangement is itself polar", "LDA": "P1, whose arrangement is itself polar"}, "a_b_c_A": {"r²SCAN+rVV10": [4.713, 4.58, 3.011], "PBEsol": [4.722, 4.586, 3.002], "LDA": [4.679, 4.518, 2.979]}, "angles_deg": {"r²SCAN+rVV10": [90.1, 90.2, 88.3], "PBEsol": [90.2, 90.3, 88.1], "LDA": [90.1, 90.2, 88.5]}, "volume_per_formula_unit_A3": {"r²SCAN+rVV10": 32.49, "PBEsol": 32.48, "LDA": 31.48}, "mean_polar_shift_of_Ti_along_a_b_c_A": {"r²SCAN+rVV10": [-0.041, -0.006, 0.004], "PBEsol": [-0.046, -0.01, 0.007], "LDA": [-0.03, 0.001, 0.002]}, "polarisation_of_the_ions'_shifts_by_formal_charges_uC_per_cm2": {"r²SCAN+rVV10": 8.5, "PBEsol": 9.5, "LDA": 7.2}, "what_explains_them_in_r²SCAN+rVV10": {"by_element": {"Ti": {"mean_bond_A": 1.945, "shortest_bond_A": 1.798, "coordination": 5.5, "largest_shift_A": 0.28, "mean_PBEsol_born_charge_along_a_b_c_e": [5.86, 5.81, 7.0]}, "Sr": {"mean_bond_A": 2.329, "shortest_bond_A": 2.297, "coordination": 6.0, "largest_shift_A": 0.28, "mean_PBEsol_born_charge_along_a_b_c_e": [2.79, 2.72, 2.94]}, "O": {"largest_shift_A": 0.54, "mean_PBEsol_born_charge_along_a_b_c_e": [-2.87, -2.86, -3.4]}, "H": {"mean_bond_A": 0.981, "shortest_bond_A": 0.979, "coordination": 1.0, "largest_shift_A": 0.26, "mean_PBEsol_born_charge_along_a_b_c_e": [0.52, 0.84, 0.4]}}, "framework's_bonds": {"ideal": 96, "lost": 0, "new": 0}, "valence_edge": {"over_the_mean_potential_at_the_oxygen_cores_eV": 122.61, "elements'_shares": {"O": 0.98}}, "conduction_edge": {"over_the_mean_potential_at_the_oxygen_cores_eV": 125.03, "elements'_shares": {"Ti": 0.95, "O": 0.05}}}, "changes": {"from": "rutile TiO₂, stress-free", "1000 over the mean static permittivity": {"r²SCAN+rVV10": 5.3, "PBEsol": 5.3, "LDA": 5.0, "methods_agree_on_the_sign": "yes"}, "the permittivity between fields of ±1 MV/cm along the most polarisable axis": {"r²SCAN+rVV10": -160.0, "PBEsol": -244.0, "LDA": -138.0, "methods_agree_on_the_sign": "yes"}, "the gap, in eV": {"r²SCAN+rVV10": 0.21, "PBEsol": 0.21, "LDA": 0.2, "HSE06": 0.18, "dielectric-dependent hybrid": 0.34, "methods_agree_on_the_sign": "yes"}}, "r²SCAN+rVV10_structure": {"cell_A": [[4.77, 4.642, 6.008], [4.795, 4.657, -6.038], [-4.629, 4.517, -6.019]], "fractional_positions": {"Ti": "0.1166 0.3616 0.0031; 0.9895 0.0079 0.9813; 0.3741 0.0992 0.0151; 0.1280 0.9091 0.4939; 0.0020 0.4706 0.5120; 0.3794 0.6277 0.4967; 0.2633 0.2499 0.5090; 0.6128 0.3730 0.4955; 0.4938 0.9947 0.5082; 0.8653 0.1322 0.4908; 0.2472 0.7394 0.0061; 0.6406 0.8616 0.0219; 0.5010 0.5263 0.9772; 0.8856 0.6198 0.0075; 0.7393 0.2340 0.0081", "Sr": "0.7785 0.7334 0.5392", "O": "0.1048 0.1061 0.5061; 0.2375 0.2705 0.7030; 0.4739 0.0346 0.6997; 0.0270 0.4658 0.3029; 0.0920 0.6023 0.9895; 0.2677 0.2228 0.3022; 0.1463 0.1488 0.9941; 0.3719 0.3335 0.0373; 0.6095 0.0836 0.0244; 0.0192 0.9729 0.7986; 0.2707 0.7268 0.7954; 0.1288 0.6705 0.4601; 0.3518 0.8410 0.5062; 0.5122 0.4699 0.7965; 0.2215 0.7803 0.1880; 0.3930 0.4056 0.4867; 0.5821 0.5808 0.5000; 0.7653 0.2180 0.7994; 0.4688 0.5344 0.1858; 0.6406 0.1658 0.4737; 0.8468 0.3433 0.5081; 0.7254 0.2928 0.1840; 0.9758 0.0461 0.1866; 0.7120 0.8081 0.7243; 0.0391 0.4821 0.7286; 0.4962 0.9924 0.2951; 0.4068 0.8976 0.0065; 0.7882 0.6950 0.2959; 0.6465 0.6563 0.9907; 0.8639 0.8435 0.0275; 0.8896 0.4261 0.9665; 0.9100 0.9384 0.4741", "H": "0.4614 0.2678 0.1872; 0.0364 0.7362 0.3100"}}, "run_times": ["a search with the learned potential PET-MAD, 2 runs (50 atoms): 566 to 694 s each on 16 vCPUs (AMD EPYC).", "a search with the learned potential PET-MAD, 2 runs (50 atoms): 613 to 763 s each on 32 vCPUs (AMD EPYC).", "PBEsol relaxation in VASP, 13 runs (50 atoms): 318 to 1,320 s each on 32 vCPUs (AMD EPYC, Intel Xeon).", "PBEsol forces on displaced atoms in VASP, 32 runs (50 atoms): 1,201 to 2,660 s each on 32 vCPUs (AMD EPYC, Intel Xeon).", "r²SCAN+rVV10 relaxation in VASP, 4 runs (50 atoms): 959 to 1,891 s each on 32 vCPUs (AMD EPYC, Intel Xeon).", "PBEsol permittivity and Born charges by perturbation theory in VASP, 3 runs (50 atoms): 1,464 to 3,289 s each on 32 vCPUs (AMD EPYC).", "r²SCAN+rVV10 forces on displaced atoms in VASP, 21 runs (50 atoms): 803 to 1,938 s each on 32 vCPUs (AMD EPYC, Intel Xeon).", "r²SCAN+rVV10 relaxation under constant forces in VASP, 4 runs (50 atoms): 1,472 to 2,887 s each on 32 vCPUs (AMD EPYC, Intel Xeon).", "r²SCAN+rVV10 levels on a fine mesh in VASP (50 atoms): 1,890 s on 32 vCPUs (AMD EPYC).", "PBEsol relaxation under constant forces in VASP, 2 runs (50 atoms): 1,250 to 1,314 s each on 32 vCPUs (AMD EPYC).", "PBEsol levels on a fine mesh in VASP, 3 runs (50 atoms): 647 to 988 s each on 32 vCPUs (AMD EPYC, Intel Xeon).", "LDA relaxation in VASP, 2 runs (50 atoms): 346 to 954 s each on 32 vCPUs (AMD EPYC).", "LDA forces on displaced atoms in VASP, 9 runs (50 atoms): 168 to 2,186 s each on 32 vCPUs (AMD EPYC, Intel Xeon).", "LDA permittivity and Born charges by perturbation theory in VASP (50 atoms): 3,763 s on 32 vCPUs (AMD EPYC).", "LDA relaxation under constant forces in VASP, 2 runs (50 atoms): 748 to 804 s each on 32 vCPUs (AMD EPYC).", "LDA levels on a fine mesh in VASP (50 atoms): 746 s on 32 vCPUs (Intel Xeon).", "HSE06 single point in VASP, 2 runs (50 atoms): 1,569 to 1,677 s each on 32 vCPUs (AMD EPYC, Intel Xeon).", "dielectric-dependent hybrid single point in VASP (50 atoms): 2,263 s on 32 vCPUs (AMD EPYC)."]}